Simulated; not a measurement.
{"material": "amorphous Si₅₃Y₂₄Zr₂₃ oxynitride with 30% N", "nominal_atomic_percent": {"N": 18.61, "O": 43.43, "Si": 20.12, "Y": 9.11, "Zr": 8.73}, "how_its_cells_were_made": "The learned potential PET-MAD-S 1.6 cooled 6 melts of about 101 atoms (starting temperature 3900 to 4400 K) at 85 to 96 K/ps, with its pressure corrected to DFT's, to 45% of their starting temperature, and then to 300 K in a few ps. VASP, in r²SCAN+rVV10 without spin, then relaxed each glass's atoms and volume at 0 K. Springs kept the hot anions from pairing. So fast a quench leaves more disorder than a real glass has, and the composition may really crystallise or unmix.", "cell": "Number 3 of 6. One cell's values scatter about the glass's.", "atoms_in_the_cell": {"N": 18, "O": 44, "Si": 20, "Y": 10, "Zr": 8}, "structure": {"method": "A learned potential's quench, last relaxed in r²SCAN+rVV10 by our DFT code.", "cubic_cell_side_angstrom": 10.949, "positions_angstrom": {"N": [[0.18, 4.36, 1.78], [10.92, 4.86, 10.04], [0.66, 2.92, 7.96], [6.49, 6.73, 2.85], [2.51, 5.01, 9.28], [10.46, 8.44, 2.71], [0.27, 5.09, 4.52], [9.15, 2.39, 2.57], [3.64, 0.05, 10.82], [8.29, 6.59, 0.55], [4.16, 8.84, 1.48], [9.31, 10.63, 4.69], [0.16, 7.37, 5.9], [2.22, 3.43, 3.64], [9.29, 6.91, 8.3], [3.28, 4.66, 1.33], [8.75, 3.7, 8.11], [7.33, 0.57, 6.18]], "O": [[9.77, 1.18, 8.25], [6.19, 2.94, 7.88], [5.09, 5.8, 8.18], [8.12, 9.2, 9.58], [0.33, 5.35, 7.47], [1.56, 0.93, 5.12], [5.15, 6.77, 0.35], [5.32, 5.41, 5.36], [4.49, 8.24, 4.2], [4.82, 3.69, 3.31], [6.58, 9.2, 1.02], [1.68, 9.67, 1.63], [6.42, 4.5, 1.28], [10.44, 9.3, 8.51], [3.29, 0.15, 6.98], [1.47, 10.51, 9.04], [5.49, 0.21, 8.43], [8.64, 5.07, 2.72], [2.45, 5.38, 6.22], [2.22, 9.52, 4.91], [7.5, 1.86, 9.95], [2.31, 2.25, 10.26], [7.01, 9.17, 4.68], [4.05, 3.08, 5.8], [4.27, 0.23, 4.62], [2.46, 8.74, 10.23], [1.17, 7.56, 8.49], [8.29, 9.21, 7.03], [7.93, 6.42, 5.56], [6.65, 3.19, 5.2], [7.0, 4.62, 9.55], [4.97, 2.53, 10.81], [6.73, 1.09, 3.11], [8.79, 3.78, 0.42], [2.35, 6.98, 4.33], [0.01, 8.61, 10.9], [10.64, 1.49, 0.23], [0.1, 0.55, 2.61], [5.07, 8.77, 9.68], [1.64, 7.03, 1.39], [9.76, 2.54, 5.82], [3.46, 1.9, 1.8], [8.7, 0.09, 1.21], [3.5, 8.03, 6.67]], "Si": [[9.9, 2.63, 7.45], [9.49, 3.9, 1.86], [3.43, 3.4, 2.47], [3.6, 1.71, 0.16], [1.27, 6.18, 5.35], [7.39, 3.13, 8.96], [0.92, 4.47, 8.72], [7.37, 5.76, 1.73], [10.84, 6.92, 7.53], [5.35, 8.4, 0.29], [0.89, 8.95, 9.43], [0.9, 4.27, 3.24], [9.0, 8.56, 8.38], [2.86, 0.04, 5.41], [9.88, 1.1, 1.63], [2.97, 9.63, 0.63], [0.68, 8.37, 1.49], [5.17, 3.85, 4.87], [3.15, 8.19, 5.11], [8.02, 10.08, 5.64]], "Y": [[4.02, 6.7, 2.3], [5.3, 1.36, 6.57], [6.97, 5.02, 7.07], [7.01, 2.31, 1.17], [1.81, 3.04, 5.81], [9.6, 6.7, 4.15], [4.9, 4.74, 10.4], [8.69, 8.86, 0.8], [7.69, 0.17, 8.56], [5.61, 10.17, 3.07]], "Zr": [[8.96, 5.41, 9.97], [8.2, 1.73, 4.57], [0.14, 10.17, 3.97], [6.3, 7.17, 4.7], [0.64, 1.35, 9.49], [3.28, 6.28, 7.85], [1.53, 5.27, 0.36], [3.86, 10.18, 8.89]]}}, "density": {"method": "The volume that VASP's r²SCAN+rVV10 gave after the learned potential's quench.", "known_error": "It was 4% from the measured density (root mean square) in 45 oxide glasses and dense films.", "g_per_cm3": 3.97}, "thermal_conductivity": {"method": "Calculated by the harmonic theory of Allen and Feldman, in r²SCAN+rVV10 without spin, by our plane-wave PAW DFT code. That relaxed the cell's atoms again at its volume, to 0.003 eV/Å, and found its force constants by perturbation theory, at 500 eV and Γ. They were interpolated to 4×4×4 wavevectors, with the long-ranged forces of the Born charges. A mode's diffusivity sums its couplings to the others by the heat flux, and we gave that sum's delta function a Gaussian's standard deviation of 1.3 meV, which is four spacings of the lower half of the modes. The modes have Bose–Einstein statistics, and the structure is frozen at every temperature. Anharmonicity, the long free paths of sound waves, any electrons' heat and a film's interfaces are left out.", "known_error": "It usually reads low, and it failed its check on films. For about 55 bulk oxide glasses at room temperature, it gave a median 0.8 of the measured value, and 0.65 to 1.1 for eight in ten. About a quarter of those were measured as diffusivities, which we multiplied by our own heat capacities. For 19 oxide and nitride films the median was 0.8 too, but that range was 0.5 to 1.6, and it predicted the changes between one laboratory's films no better than assuming none. In–Zn and In–Ga–Zn oxides read 0.45 to 0.75, and no oxide of Hf or Zr could be checked. Other temperatures are nearly unchecked, and the cold values can be much lower still, as Si₃N₄'s was at 100 K.", "at_300_k_w_per_m_k": 0.776, "along_x_y_and_z_at_300_k_w_per_m_k": [0.772, 0.779, 0.777], "by_temperature_w_per_m_k": {"100 K": 0.413, "150 K": 0.555, "200 K": 0.653, "250 K": 0.723, "300 K": 0.776, "400 K": 0.847, "500 K": 0.89, "600 K": 0.917}}, "dielectric_response": {"method": "Perturbation theory in r²SCAN+rVV10 by our DFT code, on a shifted 2×2×2 mesh, with the ions' part from the harmonic modes at Γ. One soft mode can dominate that part in a cell.", "known_error": "These weren't themselves checked against measurements. In 356 oxide cells both constants were a median 2% above those of a method in VASP, whose static constant erred by about 25% against measured oxides. That one was 1.6 to 1.8 times too high for five of nine films with much La or Zr, and only 0.4 to 0.6 of the four highest measured constants, those of Nb₂O₅, SrTa₂O₆, LaLuO₃ and a bismuth borate.", "electronic_dielectric_constant": 3.79, "static_dielectric_constant": 12.7, "mean_born_charges_e": {"N": -2.55, "O": -2.14, "Si": 3.25, "Y": 3.81, "Zr": 4.59}}, "run_times": ["r²SCAN+rVV10 relaxation, perturbation theory with a field and Allen–Feldman sums in our DFT code (100 atoms): 410 s on 16 vCPUs (AMD EPYC)."]}